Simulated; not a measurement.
{"formula": "Li3HTe", "space_group": "Pm-3m", "property": "orbital make-up of the electronic states", "method": {"name": "r²SCAN, with Löwdin's projections of the states", "program": "our DFT code", "known_error": "In our tests on 61 crystals, our DFT code and VASP agreed within 0.05 eV on a centre and 1 point on a share nine times in ten, but another choice of orbitals often changes a share by 10 to 60% of itself, and typically moves a centre by 0.1 eV, or by 0.3 for an early metal's d and 0.7 for a metal's p."}, "notes": ["Our DFT code projects the states on free atoms' orbitals, made orthogonal by Löwdin's method, and our own script averages over energy, so counts and shares are approximate.", "A shell's centre is the mean energy of the middle 80% of its filled states, over all its element's atoms, and its marks are the means around their 10% and 90% points. Its count includes its share of the bonds, so a formally empty shell has one too.", "Energies are from the valence-band top, and states are counted down to −12 eV, or −17 for Te 5s and Te 5p. A shell may have gaps between its marks, so its centre is a mean and needn't be a level. Weight in a distant band can pull a mark far out, and the centre too.", "The shares of the highest filled and the lowest empty state are means over any states that are degenerate with them. Those within 0.3 eV can differ, since a flatter band nearby can outweigh that state.", "These states are calculated without spin–orbit coupling, which would split Te 5p.", "The remaining notes are on the crystal's structure and ground state.", "The gap in r²SCAN is typically 20 to 30% too narrow, by our tests."], "caution": "Some of these results are doubtful; see the notes after them.", "values": {"filled_shells": {"H 1s": {"electrons_per_atom": 1.6, "centre_eV": -3.23, "lower_mark_eV": -4.4, "upper_mark_eV": -1.1}, "Te 5s": {"electrons_per_atom": 1.8, "centre_eV": -10.38, "lower_mark_eV": -10.7, "upper_mark_eV": -8.7}, "Te 5p": {"electrons_per_atom": 5.3, "centre_eV": -1.84, "lower_mark_eV": -3.5, "upper_mark_eV": -0.6}}, "shares_within_0.3_eV_of_the_valence_band_top_percent": {"Te 5p": 98, "the rest": 2}, "shares_within_0.3_eV_of_the_conduction_band_bottom_percent": {"Te 5p": 1, "the rest": 99}, "shares_of_the_highest_filled_state_percent": {"Te 5p": 99, "the rest": 1}, "shares_of_the_lowest_empty_state_percent": {"the rest": 100}}, "structure": {"cell": {"a": 4.196}, "sites": [["Li", "3c", 0, 0.5, 0.5], ["H", "1b", 0.5, 0.5, 0.5], ["Te", "1a", 0, 0, 0]], "relaxed_in": "r²SCAN", "starting_structure": "a calculated one from the Alexandria database"}, "ground_state": {"method": "r²SCAN", "program": "our DFT code", "energy_above_hull_meV_per_atom": 29, "magnetic_order": "none"}, "notes_on_the_results": {"notes": ["The rest of the states lies in shells that aren't named, such as most elements' outer s, or in no orbital, as between the atoms. At the conduction-band bottom it is so large that the named shells are a poor description. Most metals' empty p shells aren't projected on, so their neighbours' counts and shares take in part of that weight."]}, "run_times": {"this_property": ["Our DFT code, r²SCAN single point with density of states (5 atoms, 6×6×6 k-mesh, 13×13×13 k-mesh for the density of states): 6 s on 4 vCPUs (Intel Xeon)."]}}